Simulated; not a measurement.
{"formula": "TiV2Te6", "space_group": "P-1", "property": "one free layer's structure and bands, and the energy to peel it off the crystal", "method": {"name": "r²SCAN+rVV10", "program": "dft", "known_error": "Layers with moments or a Hubbard U are all but untested against measurement, and in our tests of r²SCAN+rVV10 on others its exfoliation energies lay within the wide scatter of measurements for three crystals and 35% under the one measurement for a fourth, and of gapless layers only graphene has been compared, whose work function it put 0.3 eV too low."}, "notes": ["The layer's values leave out spin–orbit coupling.", "The free layer keeps the order of spins that it has within the crystal, and no other was tried.", "r²SCAN can give a metal moments that the real one lacks, so the layer's may be false, and so may the bands that it has with them.", "The shortest contact between the crystal's layers is Te–Te.", "The layer was relaxed with about 14 Å of vacuum between its images, keeping its symmetry, and wasn't tested for distortions or unstable vibrations. Its cell is converged to about 0.3% by its stress, with any steps made between relaxations in fixed cells.", "The space group and the ground state are the bulk crystal's, as are the sizes of the errors in the later notes, though their warnings about the method hold for the layer too.", "The remaining notes are on the crystal's structure and ground state.", "r²SCAN+rVV10 can give a metal moments that are too large, or that the real one lacks, and can choose the wrong order."], "caution": "Some of these results are doubtful; see the notes after them.", "values": {"exfoliation_energy_meV_per_Å2": 20.9, "exfoliation_energy_meV_per_atom": 82, "exfoliation_energy_from_a_better_stacking_meV_per_Å2": 21.8, "layer_band_gap_eV": 0.0, "layer_states_at_fermi_level_per_eV_per_atom": 0.33, "layer_work_function_eV": 5.09, "layer_magnetic_order": "ferromagnetic", "layer_net_moment_μB_per_formula_unit": 2.8, "layer_thickness_between_outermost_nuclei_Å": 3.61, "layer_strain_when_freed_percent": {"least": -0.4, "greatest": 0.0}, "layer_spacing_in_the_crystal_Å": 6.92, "shortest_contact_between_layers_Å": 4.0}, "structure": {"free_layer": {"layer_group_in_its_standard_setting": "p-1", "cell": {"a": 7.387, "b": 9.687, "gamma": 101.12}, "columns": ["element", "x", "y", "height_Å", "moment_within_its_sphere_μB"], "atoms": [["Ti", 0.7493, 0.998, -0.001, 0.04], ["Ti", 0.2507, 0.002, 0.001, 0.04], ["V", 0.6023, 0.3472, -0.029, 1.54], ["V", 0.0711, 0.3452, -0.017, 1.64], ["V", 0.9289, 0.6548, 0.017, 1.64], ["V", 0.3977, 0.6527, 0.029, 1.54], ["Te", 0.1381, 0.5548, -1.807, -0.13], ["Te", 0.8059, 0.2241, -1.75, -0.1], ["Te", 0.9735, 0.8853, -1.714, -0.05], ["Te", 0.4691, 0.8848, -1.711, -0.05], ["Te", 0.6407, 0.5619, -1.702, -0.13], ["Te", 0.3085, 0.2313, -1.637, -0.09], ["Te", 0.6915, 0.7687, 1.637, -0.09], ["Te", 0.3593, 0.4381, 1.702, -0.13], ["Te", 0.5309, 0.1153, 1.711, -0.05], ["Te", 0.0265, 0.1147, 1.714, -0.05], ["Te", 0.1941, 0.7759, 1.75, -0.1], ["Te", 0.8619, 0.4452, 1.807, -0.13]], "relaxed_in": "r²SCAN+rVV10"}, "bulk_crystal": {"cell": {"a": 7.238, "b": 7.385, "c": 9.723, "alpha": 101.13, "beta": 95.23, "gamma": 104.81}, "sites": [["Ti", "2i", 0.0003, 0.2514, 0.0021], ["V", "2i", 0.0026, 0.0719, 0.3459], ["V", "2i", 0.0052, 0.6045, 0.348], ["Te", "2i", 0.2361, 0.374, 0.2569], ["Te", "2i", 0.2455, 0.7088, 0.5888], ["Te", "2i", 0.2467, 0.0416, 0.9121], ["Te", "2i", 0.2473, 0.5378, 0.9112], ["Te", "2i", 0.2517, 0.8762, 0.2513], ["Te", "2i", 0.2605, 0.2106, 0.583]], "relaxed_in": "r²SCAN+rVV10", "starting_structure": "a calculated one from the Alexandria database"}}, "ground_state": {"method": "r²SCAN+rVV10", "program": "dft", "energy_above_hull_meV_per_atom": 69, "magnetic_order": "ferromagnetic"}, "notes_on_the_results": {"notes": ["By an estimate from runs of rigid layers, the crystal would gain 0.9 meV/Å² by sliding its layers to another stacking.", "The remaining notes are on the crystal's structure and ground state.", "The crystal's relaxation began in space group C2/m with 9 atoms in the primitive cell, and didn't keep that symmetry."]}, "run_times": {"this_property": ["r²SCAN+rVV10 single point, 11 runs (spin-polarised): from 49 s (18 atoms, 48 k-points, cell with vacuum) to 5.7 min (36 atoms, 250 k-points) on 16 vCPUs (AMD EPYC), summing to 43 min.", "r²SCAN+rVV10 relaxation in a fixed cell, 5 runs (36 atoms, 25 k-points, spin-polarised, cell with vacuum): from 2.3 min (4 steps) to 4.7 min (5 steps) on 16 vCPUs, summing to 17 min.", "r²SCAN+rVV10 single point with band energies (18 atoms, 48 k-points, bands at 127 k-points, spin-polarised, cell with vacuum): 2.5 min on 16 vCPUs (AMD EPYC).", "Together these used 17 vCPU-hours."]}}